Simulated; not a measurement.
{"formula": "Ba2YbSeO6", "space_group": "Fm-3m", "property": "Bader charges", "method": {"name": "r²SCAN, with Bader's analysis of the density", "program": "our DFT code", "known_error": "In our tests on over 100 crystals, our DFT code's and VASP's mean charges of an element differed by 0.01 e in the median, and by about 0.3 e at most, in perchlorates, where our DFT code's match a calculation with all the electrons."}, "notes": ["Sites are numbered by element in the order of the structure's list, and are given only where an element's atoms differ by 0.05 e or more.", "A Bader charge is not an oxidation state: in a salt it's usually smaller, and in an alloy it also counts how the atoms share the space.", "Our own script averages the atoms' charges, and gives any maximum of the density on a bond between two like atoms of a non-metal or metalloid to those atoms.", "The values leave out spin–orbit coupling.", "The remaining notes are on the crystal's structure and ground state.", "r²SCAN binds trivalent Yb too weakly, by about 0.6 eV for each Yb atom beyond its usual error, and divalent YbCl₂ by 0.4, in our tests against measurement. It also puts Yb's filled 4f levels too high, which narrows the gap of a compound of divalent Yb or closes it.", "The ground state's band edges weren't searched for again with spin–orbit coupling, so its gap with that may be too wide. The ground state's two gaps alone don't show whether spin–orbit coupling has inverted the bands.", "Beside the open 4f shell of trivalent Ce, Eu or Yb, the gap in r²SCAN usually opens at the 4f levels, and was 4 to 8 times too narrow in our tests on five oxides.", "r²SCAN can choose the wrong magnetic order, or give one to a crystal that really has none."], "caution": "Some of these results are doubtful; see the notes after them.", "values": {"mean_charges_e": null}, "structure": {"cell": {"a": 8.272}, "sites": [["Ba", "8c", 0.25, 0.25, 0.25], ["Yb", "4a", 0, 0, 0], ["Se", "4b", 0.5, 0.5, 0.5], ["O", "24e", 0.2681, 0, 0]], "relaxed_in": "r²SCAN", "starting_structure": "a calculated one from the Alexandria database"}, "ground_state": {"method": "r²SCAN", "program": "our DFT code", "energy_above_hull_meV_per_atom": 101, "magnetic_order": "antiferromagnetic"}, "notes_on_the_results": {"notes": ["A run for this analysis departs from the ground state's: a moment differs by 1.49 μB. So one of the two isn't converged, or they are in different states. For that reason its figures, which follow, don't count as the crystal's values.", "Bader charges, in e, as each element's mean: Ba +1.58, Yb +2.01, Se +2.41 and O −1.26.", "Where an element's atoms differ, their charges by site are: Se +2.00 to +2.82.", "The atoms' regions have mean volumes, in Å³, of: Ba 22.0, Yb 12.0, Se 8.0 and O 12.9.", "The remaining notes are on the crystal's structure and ground state.", "In its magnetic order, a distortion shifts atoms by up to 0.09 Å, which is averaged out in the structure that is given."]}, "run_times": {"this_property": ["Our DFT code, r²SCAN single point with Bader charges, with its SCF unconverged (40 atoms, 80 k-points, spin-polarised): 7.5 min on 16 vCPUs (AMD EPYC).", "Our DFT code, r²SCAN single point with Bader charges (40 atoms, 80 k-points, spin-polarised): 12 min on 32 vCPUs (AMD EPYC).", "Together these used 8.5 vCPU-hours."]}}